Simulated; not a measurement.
{"formula": "CaFeSi2O6", "space_group": "C2/c", "property": "the electronic and static permittivities, Born charges and optical vibrations at Γ", "method": {"name": "the dielectric response, starting from the crystal as relaxed in HSEsol", "program": "our DFT code", "run_in": "HSEsol", "as_run": ["Our DFT code calculated the response to a field and the vibrations at Γ by perturbation theory in HSEsol, for the relaxed crystal, in its magnetic order. The force constants come from a coarser k-mesh than usual, on which soft polar vibrations come out too soft."], "by_quantity": ["birefringence: HSEsol, of the electrons alone, at long wavelengths; in size", "refractive index: HSEsol, of the electrons alone, at long wavelengths"], "in_general": "Perturbation theory gives the electronic permittivity and, except in most magnets, the Born charges. Where it can't take the ground state's functional, another stands in. Harmonic vibrations give the ions' part. Against measurements, r²SCAN's electronic permittivity was typically 5% off (HSE06's 2%), at worst 31% high or 66% low, and the top frequency 3%. Across 120 crystals, r²SCAN's static permittivity was typically 4% off below 20, and 21% above. Our DFT code gives the electrons' response and force constants. A repeat uses VASP. Our own scripts take slopes where runs give only forces or Berry phases, impose symmetry and sum rules, find the modes, and apply Gonze and Lee's formulas."}, "caution": "Some of these results are doubtful; see the notes after them.", "values": {"electronic_permittivity": 3.06, "static_permittivity": 9.3, "refractive_index": 1.751, "birefringence": 0.029, "lowest_optical_vibration_at_Γ_in_cm⁻¹": 108, "highest_vibration_at_Γ_without_the_longitudinal_shift_in_cm⁻¹": 1071, "highest_vibration_at_Γ_with_the_longitudinal_shift_in_cm⁻¹": 1149}, "structure": {"cell": {"a": 9.783, "b": 8.947, "c": 5.219, "beta": 104.8}, "sites": [["Ca", "4e", 0, 0.2005, 0.25], ["Fe", "4e", 0, 0.5906, 0.25], ["Si", "8f", 0.2119, 0.0931, 0.7666], ["O", "8f", 0.1192, 0.4087, 0.1529], ["O", "8f", 0.1358, 0.2475, 0.6756], ["O", "8f", 0.1495, 0.0195, 0.006]], "relaxed_in": "HSEsol", "starting_structure": "a measured one from the Crystallography Open Database"}, "notes_on_the_results": {"notes": ["Our DFT code calculated the response to a field and the vibrations at Γ by perturbation theory in HSEsol, for the relaxed crystal, in its magnetic order. The force constants come from a coarser k-mesh than usual, on which soft polar vibrations come out too soft.", "Electronic permittivity ε∞, with the ions held: 3.04 along b, and from 3.02 to 3.13 in the plane of a and c, with a mean of 3.06. Well below the gap and above the vibrations, the mean gives a refractive index of 1.751, and the birefringence is 0.029.", "Born charges in e, as means over directions: Ca +2.45, Fe +2.29, Si +3.29, O1 −1.87 (principal values −2.31, −1.72 and −1.56), O2 −1.87 (principal values −2.58, −1.68 and −1.37), O3 −1.92 (principal values −2.82, −1.51 and −1.41).", "Static permittivity, with the ions free and the cell held: 8.02 along b, and from 7.74 to 12.0 in the plane of a and c, with a mean of 9.25. Of the 6.19 that the ions add to the mean, 1.32 comes from the vibration at 120 cm⁻¹ (kinetic energy 44% O, 42% Ca and 12% Fe), 0.73 from that at 296 cm⁻¹ (41% O, 35% Ca, 13% Si and 11% Fe) and 0.65 from that at 172 cm⁻¹ (39% Fe, 30% Ca and 26% O). The polar vibrations' mean frequency, weighted by what each adds and taken over inverse squares, is 195 cm⁻¹.", "Optical vibrations at Γ, without the longitudinal shift, run from 108 to 1071 cm⁻¹, and number 57. The lowest one's kinetic energy is 57% Ca, 15% O, 15% Si and 12% Fe, and the highest one's 57% O and 43% Si. With the field that a long polar wave brings, the highest frequency in any direction is 1149 cm⁻¹."]}, "run_times": {"this_calculation": ["Our DFT code, HSEsol DFPT Γ-point phonons with their ground state (20 atoms, 18 k-points, spin-polarised): 66 min on 16 vCPUs (AMD EPYC).", "Our DFT code, HSEsol single point (20 atoms, 40 k-points, spin-polarised): 3.9 min on 16 vCPUs (AMD EPYC).", "Our DFT code, HSEsol DFPT permittivity and Born charges with their ground state (20 atoms, 40 k-points, spin-polarised): 13 min on 32 vCPUs (AMD EPYC).", "Together these used 25 vCPU-hours."]}}